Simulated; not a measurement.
{"formula": "SrSnTa2O7", "space_group": "I-4m2", "property": "Mössbauer parameters", "of": {"nucleus": "119Sn"}, "method": {"name": "r²SCAN", "program": "dft", "known_error": "In our tests its isomer shifts missed 27 measured ones by 0.12 mm/s on average, and its splittings were typically a quarter off, and too large for tin(II)."}, "notes": ["The parameters are for atoms at rest. Velocities are for the γ ray of 23.87 keV. The splitting has the sign of eQVzz, for the excited level's tabulated quadrupole moment Q of −132 mb (Stone, IAEA, INDC(NDS)-0833, 2021).", "The isomer shift is against CaSnO₃ or SnO₂, from the density at the nucleus by a straight line that is fitted to the measured shifts of 27 sites. How well it ranks similar crystals hasn't been tested.", "Spin–orbit coupling is left out, which can move the gradients at and beside Sn and Ta. In our tests it moved some heavy elements' by next to nothing, and Bi's in Bi₂Se₃ by over half."], "structure": {"cell": {"a": 3.952, "c": 20.946}, "sites": [["Sr", "2a", 0, 0, 0], ["Sn", "2c", 0, 0.5, 0.25], ["Ta", "4e", 0, 0, 0.4007], ["O", "2b", 0, 0, 0.5], ["O", "4e", 0, 0, 0.3099], ["O", "4f", 0, 0.5, 0.0915], ["O", "4f", 0, 0.5, 0.5879]], "relaxed_in": "r²SCAN", "starting_structure": "a calculated one from the Alexandria database"}, "values": {"sites": {"Sn": {"isomer_shift_mm_per_s": 4.18, "quadrupole_splitting_mm_per_s": -0.24, "Vzz_1e21_V_per_m2": 2.87, "asymmetry": 0, "Vzz_axis": "along c"}}}, "ground_state": {"method": "r²SCAN", "program": "dft", "energy_above_hull_meV_per_atom": 126, "magnetic_order": "none"}, "notes_on_the_results": {"notes": ["By Löwdin's projections, Sn's valence shell holds 1.89 s and 1.09 p electrons, of which the p orbital along the axis of Vzz holds 0.33 electrons, and the two across it 0.38 each on average. These counts move charge from anions to cations, so they compare only between sites with like neighbours, and to about 0.03 electron. In our tests an imbalance of under 0.2 electron followed the gradient poorly. In a few test crystals an s electron was worth about +3.6 mm/s of shift, and a p electron −0.4.", "The remaining notes are on the crystal's structure and ground state.", "At its size, the gap in r²SCAN is typically 20 to 40% too narrow, by our tests, and can be under half the real one."]}, "run_times": {"this_property": ["r²SCAN single point with electric field gradients (11 atoms, 256 k-points): 14 s on 4 vCPUs (AMD EPYC).", "r²SCAN single point (11 atoms, 256 k-points): 18 s on 4 vCPUs (AMD EPYC).", "Together these used 2.1 vCPU-minutes."]}}